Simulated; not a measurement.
{"material": "amorphous SiO₂/largely crystalline HfO₂ with an oxide layer of 75% Ga and 25% Pr", "family": "dipole layers between amorphous silica and largely crystalline hafnia", "design": {"dopant": "Ga", "codopant": "Pr", "share": 25}, "added_cations_1e14_per_cm2": {"Ga": 5.44, "Pr": 1.81}, "method": "Learned potentials made this structure. NEP89 quenched the two films, and PET-MAD relaxed them, and then, with every mass set to 25 u, melted the middle of the stack at 5000 K, held it at 3200 K for 4.5 ps, cooled it to 1400 K in 9 ps and then to 100 K, and relaxed it. r²SCAN in our DFT code at 500 eV (PAW, Γ point, dipole correction) then relaxed it for up to 12 steps, towards 0.12 eV/Å. Atoms tagged 0 stayed where the potentials put them, and those tagged 2 moved as one body. The undoped stacks' and crystalline oxides' values were calculated beforehand in our DFT code, with the same PAW files. A threshold shift is the vacuum step of a blank, which is the same stack with a layer of HfO₂, less this stack's. The learned potential is poor for open 4f shells, so it melted La in place of Pr, and only the DFT relaxation tells the two apart. There Pr is trivalent, with its 4f electrons held in the core, so their levels are left out of the gap.", "check_against_measurements": "This method missed its check: for six elements, differences between mean shifts were 0.32 V off, where 0.25 was allowed and predicting no change gives 0.44. That supports a large change's direction, and not its size. The other quantities are unchecked. No measured shift was compared for Ga. No measured shift was compared for Pr.", "limits": "There is no silicon channel, gate metal or fixed charge, and the layer was put at the interface by hand. The potentials have no explicit long-range electrostatics. PET-MAD's energies favour large dipoles more than r²SCAN's do, so it probably exaggerates differences between layers. The slab's free faces can set its gap. The melt's height is fixed by an assumed volume for each oxide, which the added thickness mostly repeats.", "note": "This is one small glass. Its step scatters from glass to glass by 0.6 to 1.2 V, depending on the layer, so only the mean of many is a prediction. A state's shares are as our DFT code divides it among the atoms, and another division would give other shares.", "caution": "Some of these results are doubtful; see the notes after them.", "zero_of_the_shifts": "The blank only adds HfO₂ to HfO₂, which should shift nothing, yet its vacuum step lies 0.26 ± 0.05 V from that of the stack with no layer, for an unknown cause. So the zero of these shifts is unsure by about that much, and those from the blank were mostly more negative than the measured ones. This layer's mean shift is negative from the blank and positive from the stack with no layer, so the calculation doesn't show which way it moves a threshold.", "threshold_shift_of_all_cells_V": {"mean": -0.034, "standard_error": 0.068, "cells": 127, "mean_from_the_stack_with_no_layer": 0.227}, "r2SCAN": {"vacuum_step_hafnia_less_silica_eV": -0.446, "slab_gap_eV": 3.952, "highest_filled_state_shares": {"O": 0.95, "Si": 0.0, "Hf": 0.03, "Ga": 0.02, "Pr": 0.01}, "lowest_empty_state_shares": {"O": 0.61, "Si": 0.09, "Hf": 0.09, "Ga": 0.21, "Pr": 0.01}, "threshold_shift_V": -0.56, "largest_force_left_eV_per_angstrom": 0.1, "dopants": {"Ga": {"effective_coordination_number": 3.86, "oxygen_bond_angstrom": 1.85, "share_of_its_oxygens_on_Si": 0.27, "share_of_its_oxygens_on_Hf": 0.73}, "Pr": {"effective_coordination_number": 6.36, "oxygen_bond_angstrom": 2.437, "share_of_its_oxygens_on_Si": 0.38, "share_of_its_oxygens_on_Hf": 0.62}}, "Si_O_Si_bridges": 45, "oxygens_on_one_Si": 7, "O_O_bonds": 0}, "structure_from_the_learned_potentials": {"cell_angstrom": [10.5, 10.5, 29.0], "elements": "O Si O Si O O O O O O Si O Si O O O O Si O Si O O O Si O O Si O O O O Si Si Si O O Si O Si O O O O O O O Si Si Si O Si O Si Si O Si O O O O Si O Si Si O O O O O O Si O O Hf O O Hf Hf Hf Hf O Hf O O Hf O Hf Hf Hf Hf O Hf O O O Hf O O Hf Hf O O O O O O O O O O O Hf Hf O O O O O Hf O Hf Hf O Hf Hf O O O Hf O O O O O O O Hf O O O O O O O Ga O O O O Ga O O O Ga O Ga O Pr O Ga O Pr O Ga", "tags": "01110011101001001010010001100110000011100011000111010000011110111111101121121222211212222111122112211222212212121121222121121112222112111112121111111111111111111111", "positions_angstrom": [[3.092, 1.121, 7.737], [0.635, 9.479, 13.137], [5.26, 6.023, 10.06], [5.592, 9.092, 10.757], [2.183, 6.984, 5.946], [3.866, 6.94, 7.987], [1.94, 2.404, 9.577], [10.181, 6.36, 10.81], [3.252, 0.658, 11.95], [9.058, 6.115, 8.655], [2.765, 9.905, 11.104], [5.565, 9.463, 7.579], [1.804, 0.98, 8.703], [0.554, 4.486, 9.166], [3.583, 2.873, 5.923], [0.832, 9.074, 6.585], [9.464, 1.655, 10.38], [8.568, 6.41, 7.145], [1.857, 10.294, 9.807], [7.041, 9.083, 8.141], [3.903, 4.361, 8.22], [10.426, 8.221, 13.834], [1.005, 6.893, 8.258], [4.42, 4.039, 6.706], [9.868, 6.897, 6.256], [5.816, 7.938, 11.863], [6.583, 1.421, 11.702], [9.535, 0.22, 5.576], [8.294, 2.97, 8.206], [0.89, 0.162, 14.285], [3.979, 8.982, 10.48], [8.001, 0.454, 6.109], [0.483, 0.132, 6.311], [3.167, 1.306, 6.132], [6.786, 10.088, 5.371], [8.024, 4.979, 6.522], [1.74, 3.916, 10.118], [9.722, 5.086, 12.971], [8.986, 5.438, 11.49], [7.524, 7.674, 7.387], [7.779, 2.079, 5.931], [0.487, 0.898, 7.758], [6.794, 8.824, 9.694], [6.42, 1.482, 15.816], [7.997, 10.326, 7.638], [5.934, 3.531, 6.913], [3.774, 6.914, 6.342], [8.388, 2.768, 9.824], [0.159, 1.789, 14.673], [1.995, 8.976, 12.293], [7.532, 3.424, 6.854], [4.991, 5.746, 12.775], [3.947, 5.738, 9.093], [5.308, 9.598, 5.982], [4.627, 8.132, 5.631], [0.841, 7.464, 6.734], [4.285, 0.281, 5.564], [6.925, 2.329, 10.395], [5.777, 0.104, 11.212], [10.231, 10.112, 11.949], [9.475, 1.038, 11.906], [4.343, 5.45, 5.878], [0.041, 6.014, 9.238], [5.88, 6.293, 11.587], [8.807, 4.096, 10.641], [10.116, 1.965, 13.048], [1.015, 1.666, 16.138], [2.769, 5.23, 10.137], [7.94, 0.827, 12.341], [1.712, 0.873, 5.5], [0.79, 4.373, 13.118], [5.665, 2.075, 12.829], [3.76, 3.115, 21.622], [0.957, 10.213, 19.466], [4.487, 8.13, 19.435], [8.96, 8.362, 23.576], [6.37, 9.339, 15.798], [10.257, 3.11, 23.205], [2.346, 8.363, 22.104], [5.009, 3.111, 23.206], [6.481, 10.111, 21.814], [8.647, 1.126, 18.243], [5.287, 9.738, 14.088], [9.009, 6.61, 21.619], [2.428, 0.279, 16.137], [8.96, 1.364, 23.576], [10.257, 6.61, 23.204], [10.258, 10.11, 23.205], [7.594, 1.361, 22.101], [5.54, 5.676, 16.277], [5.022, 0.929, 19.75], [5.919, 6.534, 19.472], [3.574, 1.331, 14.765], [9.009, 10.11, 21.619], [3.711, 8.364, 23.58], [8.757, 5.282, 17.4], [9.416, 6.962, 18.475], [3.711, 4.867, 23.581], [2.345, 4.864, 22.105], [3.324, 7.851, 17.427], [3.523, 6.417, 15.833], [0.901, 4.861, 23.627], [3.711, 1.364, 23.579], [8.96, 4.862, 23.577], [1.232, 6.613, 21.816], [1.318, 8.342, 20.07], [9.011, 3.111, 21.618], [6.154, 8.36, 23.625], [9.726, 9.81, 18.465], [6.482, 3.11, 21.816], [10.209, 4.59, 18.675], [5.008, 10.11, 23.206], [3.863, 2.32, 19.068], [5.298, 3.621, 18.796], [6.153, 1.36, 23.627], [5.825, 7.428, 15.313], [1.231, 3.111, 21.817], [1.232, 10.113, 21.816], [7.595, 4.861, 22.101], [8.121, 3.107, 17.749], [2.344, 1.362, 22.105], [0.64, 6.524, 19.517], [7.217, 10.231, 17.892], [7.594, 8.361, 22.101], [5.656, 9.72, 19.165], [2.164, 1.418, 20.024], [7.305, 4.963, 20.0], [3.76, 10.112, 21.621], [5.008, 6.61, 23.205], [6.481, 6.61, 21.814], [3.76, 6.614, 21.62], [7.142, 8.24, 19.68], [1.74, 6.685, 17.894], [0.902, 8.361, 23.629], [3.815, 1.394, 17.285], [7.621, 1.589, 19.883], [0.848, 3.232, 19.613], [2.179, 9.804, 17.978], [1.812, 4.965, 20.13], [0.902, 1.36, 23.629], [4.562, 6.161, 18.009], [6.153, 4.86, 23.627], [10.3, 1.547, 19.254], [1.513, 5.7, 13.782], [4.493, 0.732, 13.293], [9.178, 1.836, 15.464], [2.774, 8.855, 15.64], [4.438, 3.986, 15.894], [7.348, 4.6, 15.789], [10.426, 6.553, 14.385], [6.988, 6.264, 17.734], [0.901, 3.358, 14.398], [4.979, 9.264, 17.237], [6.936, 3.254, 19.439], [8.118, 8.531, 16.236], [4.753, 2.217, 15.892], [2.216, 3.314, 18.22], [2.068, 4.639, 16.317], [7.511, 6.037, 11.677], [8.462, 8.497, 18.043], [10.058, 5.693, 15.919], [3.925, 7.596, 13.808], [1.303, 3.85, 11.699], [7.675, 2.806, 15.771]]}, "structure_after_r2SCAN": {"cell_angstrom": [10.5, 10.5, 29.0], "elements": "O Si O Si O O O O O O Si O Si O O O O Si O Si O O O Si O O Si O O O O Si Si Si O O Si O Si O O O O O O O Si Si Si O Si O Si Si O Si O O O O Si O Si Si O O O O O O Si O O Hf O O Hf Hf Hf Hf O Hf O O Hf O Hf Hf Hf Hf O Hf O O O Hf O O Hf Hf O O O O O O O O O O O Hf Hf O O O O O Hf O Hf Hf O Hf Hf O O O Hf O O O O O O O Hf O O O O O O O Ga O O O O Ga O O O Ga O Ga O Pr O Ga O Pr O Ga", "tags": "01110011101001001010010001100110000011100011000111010000011110111111101121121222211212222111122112211222212212121121222121121112222112111112121111111111111111111111", "positions_angstrom": [[3.092, 1.121, 7.737], [0.539, 9.482, 12.978], [5.25, 6.045, 10.055], [5.57, 9.107, 10.706], [2.183, 6.984, 5.946], [3.866, 6.94, 7.987], [1.923, 2.38, 9.579], [10.19, 6.351, 10.795], [3.106, 0.693, 11.713], [9.058, 6.115, 8.655], [2.702, 9.859, 10.977], [5.565, 9.463, 7.579], [1.804, 0.98, 8.703], [0.56, 4.477, 9.135], [3.583, 2.873, 5.923], [0.832, 9.074, 6.585], [9.386, 1.644, 10.329], [8.568, 6.41, 7.145], [1.818, 10.186, 9.663], [7.041, 9.083, 8.141], [3.903, 4.361, 8.22], [10.36, 8.21, 13.652], [1.005, 6.893, 8.258], [4.42, 4.039, 6.706], [9.868, 6.897, 6.256], [5.849, 7.984, 11.828], [6.443, 1.473, 11.526], [9.535, 0.22, 5.576], [8.294, 2.97, 8.206], [0.822, 0.186, 14.071], [3.946, 8.894, 10.491], [8.001, 0.454, 6.109], [0.483, 0.132, 6.311], [3.167, 1.306, 6.132], [6.786, 10.088, 5.371], [8.024, 4.979, 6.522], [1.726, 3.898, 10.11], [9.65, 5.046, 12.916], [8.967, 5.44, 11.441], [7.524, 7.674, 7.387], [7.779, 2.079, 5.931], [0.487, 0.898, 7.758], [6.802, 8.8, 9.682], [6.296, 1.636, 15.332], [7.997, 10.326, 7.638], [5.934, 3.531, 6.913], [3.774, 6.914, 6.342], [8.354, 2.788, 9.798], [0.034, 1.725, 14.582], [1.898, 8.975, 12.145], [7.532, 3.424, 6.854], [5.026, 5.797, 12.785], [3.947, 5.738, 9.093], [5.308, 9.598, 5.982], [4.627, 8.132, 5.631], [0.841, 7.464, 6.734], [4.285, 0.281, 5.564], [6.859, 2.41, 10.277], [5.659, 0.178, 10.944], [10.067, 10.086, 11.831], [9.319, 1.014, 11.836], [4.343, 5.45, 5.878], [0.045, 6.003, 9.228], [5.891, 6.327, 11.579], [8.8, 4.105, 10.596], [9.923, 1.952, 12.988], [0.795, 1.464, 16.074], [2.761, 5.213, 10.129], [7.761, 0.828, 12.215], [1.712, 0.873, 5.5], [0.707, 4.309, 13.08], [5.485, 2.201, 12.555], [3.941, 3.2, 21.112], [0.994, 10.308, 19.073], [4.623, 8.285, 19.048], [9.142, 8.446, 23.066], [6.415, 9.547, 15.434], [10.439, 3.195, 22.694], [2.527, 8.448, 21.593], [5.191, 3.196, 22.696], [6.662, 10.196, 21.304], [8.84, 1.204, 17.661], [5.149, 9.927, 13.786], [9.191, 6.695, 21.108], [2.438, 0.374, 15.868], [9.142, 1.448, 23.066], [10.438, 6.695, 22.694], [10.44, 10.195, 22.695], [7.776, 1.446, 21.59], [5.556, 5.854, 15.828], [5.153, 1.123, 19.317], [5.974, 6.65, 19.036], [3.341, 1.594, 14.439], [9.191, 10.194, 21.109], [3.893, 8.448, 23.069], [8.695, 5.334, 17.162], [9.445, 7.045, 18.108], [3.892, 4.952, 23.07], [2.526, 4.949, 21.594], [3.395, 8.009, 17.111], [3.563, 6.618, 15.475], [1.083, 4.946, 23.116], [3.892, 1.449, 23.069], [9.142, 4.947, 23.067], [1.414, 6.698, 21.305], [1.333, 8.424, 19.642], [9.192, 3.196, 21.108], [6.335, 8.445, 23.114], [9.823, 9.877, 17.975], [6.664, 3.195, 21.305], [10.263, 4.674, 18.326], [5.19, 10.195, 22.695], [3.959, 2.479, 18.644], [5.379, 3.821, 18.437], [6.334, 1.445, 23.117], [5.843, 7.646, 14.943], [1.413, 3.196, 21.307], [1.413, 10.198, 21.306], [7.777, 4.946, 21.591], [8.119, 3.216, 17.363], [2.526, 1.447, 21.594], [0.667, 6.6, 19.129], [7.278, 10.42, 17.398], [7.776, 8.446, 21.591], [5.8, 9.9, 18.77], [2.275, 1.503, 19.547], [7.501, 5.05, 19.461], [3.941, 10.197, 21.11], [5.19, 6.695, 22.694], [6.662, 6.695, 21.304], [3.942, 6.699, 21.11], [7.264, 8.37, 19.226], [1.777, 6.834, 17.506], [1.084, 8.446, 23.118], [3.899, 1.476, 16.906], [7.757, 1.634, 19.394], [0.924, 3.304, 19.169], [2.312, 9.879, 17.681], [1.936, 5.045, 19.64], [1.084, 1.445, 23.118], [4.582, 6.293, 17.616], [6.334, 4.945, 23.116], [10.364, 1.621, 18.868], [1.439, 5.651, 13.676], [4.303, 0.895, 13.056], [9.032, 1.772, 15.384], [2.768, 9.001, 15.315], [4.389, 4.171, 15.557], [7.329, 4.713, 15.415], [10.337, 6.559, 14.216], [6.989, 6.458, 17.288], [0.788, 3.285, 14.354], [5.045, 9.415, 16.871], [7.005, 3.282, 19.035], [8.162, 8.668, 15.8], [4.653, 2.412, 15.48], [2.264, 3.364, 17.746], [2.088, 4.917, 16.058], [7.515, 6.073, 11.609], [8.537, 8.575, 17.591], [10.047, 5.686, 15.727], [3.912, 7.817, 13.548], [1.249, 3.793, 11.669], [7.566, 2.918, 15.478]]}, "notes_on_the_results": {"known_limit": "Where our DFT code holds a lanthanide's 4f shell in the core, it uses pslibrary's PAW files with an added f projector. That projector was set by agreement with VASP, so a repeat in VASP isn't wholly independent. "}, "run_times": ["melt and quench of 2 cells with the learned potential PET-MAD, 64 runs (164 atoms): 2,189 to 5,315 s each on 4 vCPUs (AMD EPYC, Intel Xeon).", "r²SCAN relaxation in our DFT code, 127 runs (164 atoms): 112 to 1,288 s each on 16 vCPUs (AMD EPYC, Intel Xeon).", "HSE06 single point in our DFT code, 4 runs (164 atoms): 423 to 804 s each on 16 vCPUs (AMD EPYC, Intel Xeon).", "r²SCAN relaxation in our DFT code (164 atoms): 599 s on 16 vCPUs (AMD EPYC)."]}